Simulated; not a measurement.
{"material": "amorphous Ba₀.₇B₀.₃O₁.₁₅ on Si", "family": "amorphous insulators on silicon, germanium and other cubic channels", "design": {"channel": "Si", "host": "Ba", "guest": "B", "share": 0.3, "nitrogen": 0}, "what": "one cell of amorphous Ba₀.₇B₀.₃O₁.₁₅", "formula": "Ba33B14O54", "method": "Quenched from the melt with the learned potential PET-MAD, which also gave the vibrations, and relaxed with its cell in r²SCAN (our DFT code). The gap with vibrations is from one snapshot, so its difference from the gap at rest is noisy. A gap is at Γ. It passes over one filled level for every 20 anions, and up to as many empty ones that are spread over fewer than ten atoms. The optical permittivity is from r²SCAN in VASP.", "check_against_measurements": {"summary": "This method failed its check, against internal photoemission from one group on 12 channels and photoemission from seven groups on silicon. Between channels, a change in the insulator's conduction edge over the channel's valence edge was 0.68 eV off (root mean square), where 0.5 was allowed and predicting no change gives 0.70. A change of insulator was 0.69 eV off for electrons, against 0.64, and 0.87 for holes, against 0.92. Without silica, both were about twice as far off as predicting no change. Against internal photoemission, the conduction edges of insulators other than silica lay 0.5 eV too low on silicon, on average, and 0.5 eV too high on germanium. Barriers for holes were 0.7 eV too high on average, and Al₂O₃'s and HfO₂'s on silicon 0.9 to 2.3 eV too high. Nine of the alloy channels weren't compared, SiGe among them. The channel's gap, which the barrier for electrons subtracts, is unchecked, as are the density, the permittivity and the bonds.", "properties": {}}, "caveats": ["By our own rule, a cell is partly crystallised if its cations' strongest Bragg peak is over half a perfect crystal's. Glassy ones have 0.15 to 0.4 of it, and some lie between.", "The hybrid's gaps of these glasses can miss those of real films by about 2 eV either way. Silica's is 9.9 eV against a measured 8.9 (Afanas'ev and Stesmans, 2000)."], "quench_ps": 13.8, "partly_crystallised": false, "density_g_cm3": 4.587, "optical_permittivity_zz": 3.058, "gap_ev": {"r2scan": 3.066, "hse06": 4.032, "dielectric_dependent_pbe0": 5.408, "dielectric_dependent_pbe0_with_vibrations": 5.245}, "cations": {"B": {"anions_around": 3.0, "median_bond_angstrom": 1.389}, "Ba": {"anions_around": 5.909, "median_bond_angstrom": 2.717}}, "largest_force_left_ev_angstrom": 0.057, "structure_from_learned_potential": {"lattice_angstrom": [[12.622, 0.0, 0.0], [0.0, 12.622, 0.0], [0.0, 0.0, 12.622]], "sites_fractional": [["O", 0.3297, 0.5789, 0.6054], ["B", 0.9448, 0.251, 0.0429], ["Ba", 0.2015, 0.4612, 0.7373], ["B", 0.2666, 0.9576, 0.1149], ["Ba", 0.3973, 0.0052, 0.3664], ["O", 0.8086, 0.8398, 0.515], ["Ba", 0.4595, 0.1205, 0.0997], ["B", 0.3915, 0.9761, 0.6087], ["B", 0.86, 0.1234, 0.4454], ["Ba", 0.5475, 0.8584, 0.1041], ["O", 0.3861, 0.2853, 0.1925], ["O", 0.6233, 0.4626, 0.5285], ["Ba", 0.755, 0.0711, 0.1667], ["Ba", 0.8929, 0.3255, 0.2915], ["O", 0.3293, 0.8686, 0.0982], ["O", 0.251, 0.3544, 0.8936], ["O", 0.3702, 0.7754, 0.7463], ["O", 0.3812, 0.4725, 0.1955], ["Ba", 0.9081, 0.5078, 0.8295], ["O", 0.5072, 0.8176, 0.8709], ["Ba", 0.6675, 0.9469, 0.443], ["B", 0.4704, 0.7584, 0.7856], ["O", 0.5708, 0.3527, 0.8249], ["O", 0.7713, 0.9304, 0.8552], ["O", 0.5363, 0.6873, 0.7325], ["Ba", 0.9044, 0.8579, 0.6827], ["O", 0.8113, 0.5182, 0.254], ["Ba", 0.1022, 0.5719, 0.3404], ["O", 0.9963, 0.8983, 0.1729], ["Ba", 0.6194, 0.5145, 0.3333], ["O", 0.9972, 0.3373, 0.0017], ["O", 0.1009, 0.808, 0.8432], ["Ba", 0.1837, 0.4203, 0.0826], ["O", 0.3174, 0.9197, 0.5482], ["Ba", 0.5739, 0.0174, 0.7897], ["O", 0.7543, 0.8512, 0.0275], ["O", 0.9103, 0.6641, 0.3244], ["B", 0.2809, 0.5557, 0.5109], ["Ba", 0.0726, 0.0725, 0.1954], ["Ba", 0.7734, 0.635, 0.5361], ["O", 0.5477, 0.3865, 0.1854], ["Ba", 0.2823, 0.3473, 0.3602], ["Ba", 0.355, 0.6695, 0.2224], ["O", 0.6379, 0.211, 0.7165], ["Ba", 0.1872, 0.7533, 0.6547], ["O", 0.0056, 0.059, 0.7575], ["B", 0.728, 0.9312, 0.9567], ["O", 0.0888, 0.6243, 0.7947], ["O", 0.1872, 0.9815, 0.0425], ["B", 0.8749, 0.561, 0.3315], ["O", 0.6571, 0.0076, 0.9879], ["O", 0.1948, 0.4874, 0.5117], ["Ba", 0.9727, 0.9616, 0.9325], ["O", 0.062, 0.8675, 0.5533], ["O", 0.9831, 0.148, 0.023], ["O", 0.6285, 0.2263, 0.136], ["O", 0.6617, 0.3003, 0.3102], ["O", 0.4011, 0.301, 0.5824], ["O", 0.9453, 0.1846, 0.4796], ["B", 0.4352, 0.3807, 0.1866], ["O", 0.9858, 0.6926, 0.9408], ["O", 0.1728, 0.6106, 0.1617], ["O", 0.2791, 0.0217, 0.2026], ["Ba", 0.3122, 0.9244, 0.8762], ["O", 0.4279, 0.0817, 0.9136], ["Ba", 0.6037, 0.2624, 0.5132], ["Ba", 0.9552, 0.8616, 0.3838], ["Ba", 0.0413, 0.3535, 0.5318], ["Ba", 0.7015, 0.712, 0.8563], ["O", 0.7681, 0.124, 0.5061], ["B", 0.057, 0.7071, 0.859], ["Ba", 0.8428, 0.6795, 0.1105], ["O", 0.4672, 0.811, 0.3398], ["B", 0.6559, 0.297, 0.7835], ["O", 0.5757, 0.0029, 0.245], ["B", 0.3085, 0.2431, 0.5698], ["O", 0.5751, 0.6984, 0.2322], ["O", 0.3107, 0.6036, 0.4173], ["B", 0.6147, 0.2962, 0.2145], ["Ba", 0.5076, 0.4874, 0.6773], ["O", 0.7629, 0.5645, 0.9759], ["Ba", 0.7036, 0.3816, 0.0018], ["O", 0.8656, 0.0673, 0.3509], ["Ba", 0.1197, 0.7776, 0.0746], ["O", 0.1008, 0.3729, 0.2873], ["O", 0.0071, 0.3551, 0.7198], ["O", 0.8305, 0.6634, 0.7147], ["O", 0.2259, 0.2535, 0.6426], ["Ba", 0.0952, 0.2272, 0.8538], ["O", 0.2938, 0.1795, 0.4802], ["O", 0.6127, 0.7191, 0.4177], ["O", 0.8564, 0.2604, 0.106], ["Ba", 0.3927, 0.2371, 0.7994], ["Ba", 0.151, 0.0497, 0.595], ["B", 0.5546, 0.7453, 0.3293], ["O", 0.9084, 0.4985, 0.416], ["O", 0.4974, 0.9706, 0.5758], ["Ba", 0.4453, 0.7479, 0.5436], ["O", 0.7581, 0.3258, 0.8098], ["O", 0.3589, 0.033, 0.6952], ["Ba", 0.8576, 0.1872, 0.6924]]}, "structure_after_r2scan": {"lattice_angstrom": [[12.91, -0.048, 0.406], [-0.048, 12.634, 0.024], [0.406, 0.024, 12.326]], "sites_fractional": [["O", 0.3362, 0.5687, 0.5978], ["B", 0.9374, 0.2244, 0.0585], ["Ba", 0.2039, 0.4505, 0.7369], ["B", 0.263, 0.96, 0.1274], ["Ba", 0.3922, 0.9955, 0.3631], ["O", 0.8034, 0.8445, 0.5171], ["Ba", 0.4434, 0.1412, 0.1043], ["B", 0.3946, 0.9714, 0.6118], ["B", 0.8536, 0.1301, 0.4391], ["Ba", 0.5413, 0.8747, 0.0958], ["O", 0.3739, 0.3323, 0.1757], ["O", 0.6206, 0.4616, 0.5255], ["Ba", 0.7441, 0.0872, 0.1544], ["Ba", 0.9116, 0.329, 0.2761], ["O", 0.3245, 0.87, 0.1235], ["O", 0.2429, 0.3393, 0.8994], ["O", 0.3757, 0.7634, 0.7467], ["O", 0.4204, 0.4841, 0.2773], ["Ba", 0.9123, 0.5248, 0.8255], ["O", 0.5035, 0.8099, 0.8723], ["Ba", 0.667, 0.9462, 0.4379], ["B", 0.4731, 0.7517, 0.7835], ["O", 0.5657, 0.3492, 0.8246], ["O", 0.7719, 0.9402, 0.834], ["O", 0.5443, 0.6863, 0.7254], ["Ba", 0.9106, 0.8558, 0.675], ["O", 0.8257, 0.5167, 0.2489], ["Ba", 0.1015, 0.58, 0.3471], ["O", 0.9908, 0.8873, 0.1622], ["Ba", 0.6277, 0.5139, 0.3269], ["O", 0.0308, 0.2719, 0.0808], ["O", 0.117, 0.8072, 0.8438], ["Ba", 0.1927, 0.4035, 0.0935], ["O", 0.3208, 0.9138, 0.5579], ["Ba", 0.5695, 0.0108, 0.7834], ["O", 0.7605, 0.8666, 0.0139], ["O", 0.9093, 0.6658, 0.3266], ["B", 0.2727, 0.5671, 0.5132], ["Ba", 0.0633, 0.0715, 0.1867], ["Ba", 0.7647, 0.6394, 0.5355], ["O", 0.5515, 0.3958, 0.1726], ["Ba", 0.2826, 0.3471, 0.3779], ["Ba", 0.3627, 0.6716, 0.2301], ["O", 0.627, 0.2022, 0.7156], ["Ba", 0.1945, 0.7556, 0.641], ["O", 0.009, 0.0538, 0.751], ["B", 0.7303, 0.9432, 0.9409], ["O", 0.0945, 0.6262, 0.7889], ["O", 0.1904, 0.9729, 0.05], ["B", 0.8782, 0.5611, 0.3311], ["O", 0.6575, 0.0155, 0.9753], ["O", 0.1925, 0.4926, 0.5136], ["Ba", 0.9646, 0.9367, 0.9371], ["O", 0.067, 0.8665, 0.5363], ["O", 0.9414, 0.1209, 0.0207], ["O", 0.6188, 0.2322, 0.1188], ["O", 0.6484, 0.2977, 0.2991], ["O", 0.4016, 0.2972, 0.5926], ["O", 0.93, 0.1964, 0.4773], ["B", 0.4447, 0.4047, 0.2062], ["O", 0.9908, 0.6984, 0.9414], ["O", 0.1951, 0.6024, 0.1652], ["O", 0.2687, 0.0354, 0.2082], ["Ba", 0.3137, 0.9147, 0.8803], ["O", 0.4285, 0.0687, 0.9259], ["Ba", 0.5996, 0.2585, 0.51], ["Ba", 0.9508, 0.8648, 0.3752], ["Ba", 0.0192, 0.3658, 0.5348], ["Ba", 0.6977, 0.7177, 0.8544], ["O", 0.7619, 0.1184, 0.5033], ["B", 0.0668, 0.7092, 0.8572], ["Ba", 0.8259, 0.6926, 0.1173], ["O", 0.4835, 0.8089, 0.3286], ["B", 0.6474, 0.2911, 0.7774], ["O", 0.558, 0.0198, 0.2361], ["B", 0.3156, 0.2333, 0.5784], ["O", 0.6026, 0.7093, 0.2125], ["O", 0.2808, 0.6458, 0.4345], ["B", 0.6084, 0.3006, 0.2013], ["Ba", 0.5018, 0.4847, 0.6802], ["O", 0.7629, 0.5742, 0.9717], ["Ba", 0.6991, 0.3869, 0.9885], ["O", 0.8685, 0.0801, 0.339], ["Ba", 0.1265, 0.7679, 0.0782], ["O", 0.1059, 0.3791, 0.3098], ["O", 0.0179, 0.3603, 0.7359], ["O", 0.836, 0.6653, 0.712], ["O", 0.2304, 0.2384, 0.653], ["Ba", 0.0863, 0.2164, 0.8532], ["O", 0.3106, 0.1719, 0.4846], ["O", 0.6238, 0.721, 0.4049], ["O", 0.8448, 0.272, 0.0853], ["Ba", 0.3906, 0.2271, 0.807], ["Ba", 0.1537, 0.0458, 0.5933], ["B", 0.5725, 0.748, 0.3139], ["O", 0.9037, 0.4993, 0.4191], ["O", 0.4978, 0.9647, 0.5699], ["Ba", 0.4523, 0.7425, 0.5392], ["O", 0.7489, 0.3195, 0.7933], ["O", 0.3655, 0.0296, 0.7017], ["Ba", 0.8427, 0.1609, 0.6989]]}, "run_times": ["r²SCAN and HSE06 on the channel's crystal in our DFT code (8 atoms): 26 s on 16 vCPUs (Intel Xeon).", "melt, quench and vibrations of the glass with PET-MAD, 6 runs (101 atoms): 914 to 1,956 s each on 4 vCPUs (AMD EPYC, Intel Xeon).", "r²SCAN relaxation of the glass in our DFT code, 6 runs (101 atoms): 551 to 1,514 s each on 16 vCPUs (Intel Xeon).", "levels of the glass in our DFT code, once with HSE06 and twice with dielectric-dependent PBE0, 6 runs (101 atoms): 337 to 526 s each on 16 vCPUs (Intel Xeon).", "melt and quench of the insulator on the channel with PET-MAD, 10 runs (218 atoms): 871 to 1,357 s each on 16 vCPUs (AMD EPYC).", "r²SCAN relaxation of the stack in our DFT code, 10 runs (218 atoms): 170 to 433 s each on 16 vCPUs (AMD EPYC, Intel Xeon)."]}